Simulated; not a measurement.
{"material": "amorphous Ta₆₅Sc₃₅ oxide", "nominal_atomic_percent": {"O": 68.25, "Sc": 11.11, "Ta": 20.63}, "how_its_cells_were_made": "The learned potential PET-MAD-S 1.6 cooled 6 melts of about 101 atoms (starting temperature 4000 to 4400 K) at 88 to 97 K/ps, with its pressure corrected to DFT's, to 45% of their starting temperature, and then to 300 K in a few ps. VASP, in r²SCAN+rVV10 without spin, then relaxed each glass's atoms and volume at 0 K. Springs kept the hot anions from pairing. So fast a quench leaves more disorder than a real glass has, and the composition may really crystallise or unmix.", "cell": "Number 3 of 6. One cell's values scatter about the glass's.", "atoms_in_the_cell": {"O": 69, "Sc": 11, "Ta": 21}, "structure": {"method": "A learned potential's quench, last relaxed in r²SCAN+rVV10 by our DFT code.", "cubic_cell_side_angstrom": 10.915, "positions_angstrom": {"O": [[8.99, 4.36, 3.97], [2.2, 9.83, 7.81], [6.1, 2.26, 9.5], [9.53, 9.69, 1.37], [4.36, 5.47, 5.75], [7.31, 0.39, 7.76], [0.65, 9.49, 3.36], [4.47, 3.58, 3.06], [1.9, 4.16, 2.53], [0.4, 0.38, 1.48], [9.84, 7.22, 3.26], [2.79, 1.42, 3.11], [5.05, 1.82, 7.41], [3.47, 3.18, 5.75], [9.51, 1.9, 3.07], [7.82, 7.33, 8.28], [2.56, 8.17, 4.54], [1.41, 2.14, 7.45], [5.98, 7.63, 4.43], [3.17, 1.4, 9.29], [10.35, 0.05, 7.1], [8.39, 9.19, 7.03], [5.6, 9.2, 1.76], [0.08, 3.72, 9.72], [3.56, 7.37, 0.61], [4.55, 1.64, 0.85], [6.25, 10.72, 10.26], [10.25, 6.15, 8.41], [9.25, 10.49, 4.44], [10.35, 7.37, 0.5], [10.57, 8.33, 5.73], [5.23, 5.46, 8.67], [5.74, 6.09, 0.23], [0.93, 9.3, 10.3], [2.67, 7.27, 8.9], [5.95, 2.1, 4.73], [8.65, 1.48, 0.32], [2.78, 9.72, 1.8], [2.87, 4.08, 8.94], [4.19, 8.02, 6.57], [8.25, 1.91, 6.02], [7.64, 8.01, 10.73], [3.96, 6.24, 3.07], [6.98, 0.59, 2.55], [6.27, 3.85, 6.68], [6.89, 3.28, 1.75], [9.89, 4.05, 6.96], [1.37, 7.2, 2.37], [0.65, 3.24, 4.95], [10.82, 8.43, 8.22], [1.71, 5.8, 0.01], [1.94, 2.56, 0.38], [8.06, 5.16, 9.74], [9.27, 10.12, 9.55], [6.87, 10.41, 5.24], [4.94, 10.29, 7.71], [5.44, 8.09, 9.2], [7.83, 8.6, 3.0], [3.06, 0.45, 5.67], [6.5, 4.88, 3.98], [4.67, 10.16, 4.05], [8.49, 2.79, 8.7], [3.89, 4.56, 0.87], [0.38, 0.94, 9.66], [7.7, 6.24, 1.97], [0.84, 0.75, 4.6], [8.96, 6.27, 5.8], [3.79, 9.96, 9.94], [0.75, 5.92, 4.98]], "Sc": [[7.39, 9.46, 9.01], [0.77, 9.0, 1.36], [7.75, 2.7, 3.46], [6.62, 1.6, 0.64], [0.67, 7.17, 9.76], [4.36, 4.05, 7.54], [3.67, 5.74, 10.1], [7.86, 6.57, 3.98], [2.65, 10.34, 3.88], [5.08, 0.35, 5.82], [5.81, 4.98, 1.9]], "Ta": [[9.55, 4.36, 8.81], [8.7, 7.77, 1.36], [0.53, 10.2, 8.5], [3.24, 2.61, 1.8], [8.65, 0.01, 6.18], [1.71, 2.61, 9.46], [6.5, 9.91, 3.38], [3.79, 8.66, 8.24], [9.92, 0.26, 0.06], [1.94, 2.02, 5.7], [4.9, 0.71, 9.14], [7.07, 2.32, 7.59], [5.17, 3.8, 4.77], [4.24, 7.13, 4.8], [2.45, 5.74, 1.81], [4.11, 9.1, 0.7], [9.42, 7.54, 7.16], [6.64, 6.44, 9.57], [0.52, 7.68, 4.21], [10.51, 0.39, 3.27], [10.32, 4.6, 5.21]]}}, "density": {"method": "The volume that VASP's r²SCAN+rVV10 gave after the learned potential's quench.", "known_error": "It was 4% from the measured density (root mean square) in 45 oxide glasses and dense films.", "g_per_cm3": 6.89}, "thermal_conductivity": {"method": "Calculated by the harmonic theory of Allen and Feldman, in r²SCAN+rVV10 without spin, by our plane-wave PAW DFT code. That relaxed the cell's atoms again at its volume, to 0.003 eV/Å, and found its force constants by perturbation theory, at 500 eV and Γ. They were interpolated to 4×4×4 wavevectors, with the long-ranged forces of the Born charges. A mode's diffusivity sums its couplings to the others by the heat flux, and we gave that sum's delta function a Gaussian's standard deviation of 1.1 meV, which is four spacings of the lower half of the modes. The modes have Bose–Einstein statistics, and the structure is frozen at every temperature. Anharmonicity, the long free paths of sound waves, any electrons' heat and a film's interfaces are left out.", "known_error": "It usually reads low, and it failed its check on films. For about 55 bulk oxide glasses at room temperature, it gave a median 0.8 of the measured value, and 0.65 to 1.1 for eight in ten. About a quarter of those were measured as diffusivities, which we multiplied by our own heat capacities. For 19 oxide and nitride films the median was 0.8 too, but that range was 0.5 to 1.6, and it predicted the changes between one laboratory's films no better than assuming none. In–Zn and In–Ga–Zn oxides read 0.45 to 0.75, and no oxide of Hf or Zr could be checked. Other temperatures are nearly unchecked, and the cold values can be much lower still, as Si₃N₄'s was at 100 K.", "cautions": ["Some of these results are doubtful; see the notes after them."], "at_300_k_w_per_m_k": 0.828, "along_x_y_and_z_at_300_k_w_per_m_k": [0.829, 0.818, 0.838], "by_temperature_w_per_m_k": {"100 K": 0.401, "150 K": 0.565, "200 K": 0.683, "250 K": 0.767, "300 K": 0.828, "400 K": 0.906, "500 K": 0.951, "600 K": 0.978}, "notes_on_the_results": {"cautions": ["In this cell, some interpolated modes away from Γ are imaginary, and are left out."]}}, "dielectric_response": {"method": "Perturbation theory in r²SCAN+rVV10 by our DFT code, on a shifted 2×2×2 mesh, with the ions' part from the harmonic modes at Γ. One soft mode can dominate that part in a cell.", "known_error": "These weren't themselves checked against measurements. In 356 oxide cells both constants were a median 2% above those of a method in VASP, whose static constant erred by about 25% against measured oxides. That one was 1.6 to 1.8 times too high for five of nine films with much La or Zr, and only 0.4 to 0.6 of the four highest measured constants, those of Nb₂O₅, SrTa₂O₆, LaLuO₃ and a bismuth borate.", "electronic_dielectric_constant": 4.45, "static_dielectric_constant": 22.0, "mean_born_charges_e": {"O": -2.53, "Sc": 4.06, "Ta": 6.18}}, "run_times": ["r²SCAN+rVV10 relaxation, perturbation theory with a field and Allen–Feldman sums in our DFT code (101 atoms): 629 s on 16 vCPUs (AMD EPYC)."]}